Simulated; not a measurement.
{"formula": "ScSI", "space_group": "Pmmn", "property": "relaxed structure and ground state", "method": {"name": "RPBE", "program": "dft", "in_general": "The crystal is relaxed with density functional theory in a plane-wave PAW code, using RPBE, a GGA functional, with spin. DFT starts from a learned potential's guess (PET-MAD or PET-OMat) where that lies near the starting structure, and from the starting structure too where the guess goes far. A few collinear magnetic orders are tried wherever a moment survives, and the relaxation keeps the starting symmetry unless such an order lowers it. All this is at 0 K, for perfectly ordered crystals, without zero-point energy, spin–orbit coupling, a Hubbard U or long-range dispersion forces.", "caveats": ["Spin–orbit coupling, which is left out, may narrow this gap. In our tests on 207 iodides, pooled over methods from PBE and r²SCAN to hybrids and G₀W₀, it took 0.2 eV off the gap in the median, and up to 0.5."]}, "values": {"volume_Å3_per_atom": 37.94, "density_g_per_cm3": 2.98, "formation_energy_eV_per_atom": -1.622, "band_gap_eV": 1.9, "least_direct_gap_eV": 1.9, "magnetic_order": "none"}, "structure": {"origin_choice": 2, "cell": {"a": 3.98, "b": 5.15, "c": 11.105}, "sites": [["Sc", "2a", 0.25, 0.25, 0.0932], ["S", "2b", 0.25, 0.75, 0.0583], ["I", "2b", 0.25, 0.75, 0.713]], "relaxed_in": "RPBE", "starting_structure": "a calculated one, made by putting other elements into a structure from the Materials Project or the Crystallography Open Database and relaxing it with the learned potential PET-OMat", "before_relaxation": {"space_group": "Pmmn", "origin_choice": 2, "cell": {"a": 3.927, "b": 5.105, "c": 10.147}, "sites": [["Sc", "2a", 0.25, 0.25, 0.0992], ["S", "2b", 0.25, 0.75, 0.0671], ["I", "2b", 0.25, 0.75, 0.6909]]}}, "notes_on_the_results": {"notes": ["Relaxed ScSI: space group Pmmn, 6 atoms in the primitive cell, 37.94 Å³ per atom, 2.98 g/cm³", "Neighbours: Sc has 4 S (2 at 2.60 and 2 at 2.61 Å) and 2 I at 2.93 Å [ScS₄I₂ octahedron, angles 84 to 100°]. S has 4 Sc (2 at 2.60 and 2 at 2.61 Å). I has 2 Sc at 2.93 Å (86° apart). The shortest Sc–Sc distance is 3.86 Å.", "The strongest bonds, judged by their lengths, form layers, and the shortest contact between those is I–I at 5.74 Å.", "DFT ends in this structure both from the starting structure and from a learned potential's guess.", "Formation energy: −1.622 eV per atom, from hcp Sc (space group P6_3/mmc, ferromagnetic in RPBE, unlike the real metal), orthorhombic S₈ (space group Fddd) and solid I₂ (space group Cmce).", "Magnetism: no moments survive from a start with parallel spins.", "Band gap (RPBE): 1.90 eV, direct, at Γ. Spin–orbit coupling, which is left out, may narrow this gap. In our tests on 207 iodides, pooled over methods from PBE and r²SCAN to hybrids and G₀W₀, it took 0.2 eV off the gap in the median, and up to 0.5."]}, "run_times": {"this_calculation": ["RPBE single point, 2 runs (6 atoms, 48 k-points, spin-polarised): 4 to 5 s each on 4 vCPUs (AMD EPYC).", "RPBE relaxation, 5 runs (6 atoms): from 6 s (40 k-points, 4 steps) to 9 s (36 k-points, 6 steps) on 4 vCPUs, summing to 37 s.", "RPBE single point with band energies, 2 runs (6 atoms, 40 k-points): 4 s (bands at 4 k-points) and 12 s (bands at 84 k-points) on 4 vCPUs.", "Together these used 4.1 vCPU-minutes."]}}